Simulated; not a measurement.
{"formula": "C18H12N2O2", "space_group": "P-1", "property": "electric field gradients and quadrupole couplings", "method": {"name": "r²SCAN+rVV10", "program": "dft", "known_error": "In our tests on 74 crystals, 83 quadrupole couplings of various elements lay typically 10% from the measured ones, and within 25% four times in five, though small ones can be far off."}, "notes": ["The gradients are for atoms at rest. Vzz is the tensor's principal value of largest size. A coupling is the size of eQVzz/h, for the isotope's tabulated quadrupole moment Q (Stone, IAEA, INDC(NDS)-0833, 2021). A site's number counts its element's sites in the structure's order.", "Our tests had no ²H, and no ¹⁴N in a molecule. Where water or a CH₃, NH₃ or NH₄ group turns, a measured coupling is an average, and can be far smaller."], "caution": "Some of these results are doubtful; see the notes after them.", "structure": {"cell": {"a": 3.71, "b": 6.35, "c": 13.458, "alpha": 87.02, "beta": 86.87, "gamma": 87.42}, "sites": [["C", "2i", 0.0104, 0.1613, 0.3902], ["C", "2i", 0.0371, 0.4077, 0.2409], ["C", "2i", 0.0815, 0.9833, 0.4517], ["C", "2i", 0.1121, 0.2079, 0.2866], ["C", "2i", 0.1388, 0.4478, 0.1414], ["C", "2i", 0.2606, 0.7773, 0.455], ["C", "2i", 0.2907, 0.0504, 0.2304], ["C", "2i", 0.3142, 0.2909, 0.0861], ["C", "2i", 0.3895, 0.0925, 0.131], ["H", "2i", 0.0813, 0.6031, 0.1069], ["H", "2i", 0.0984, 0.468, 0.7173], ["H", "2i", 0.3093, 0.5565, 0.5775], ["H", "2i", 0.3535, 0.8969, 0.2661], ["H", "2i", 0.3958, 0.3245, 0.0085], ["H", "2i", 0.4674, 0.0287, 0.9114], ["O", "2i", 0.4426, 0.6776, 0.3919], ["N", "2i", 0.1884, 0.6974, 0.5526]], "relaxed_in": "r²SCAN+rVV10", "starting_structure": "a measured one from the Crystallography Open Database"}, "values": {"sites": {"C1": {"Vzz_1e21_V_per_m2": -2.82, "asymmetry": 0.74}, "C2": {"Vzz_1e21_V_per_m2": 3.2, "asymmetry": 0.15}, "C3": {"Vzz_1e21_V_per_m2": -0.55, "asymmetry": 0.5}, "C4": {"Vzz_1e21_V_per_m2": 2.27, "asymmetry": 0.63}, "C5": {"Vzz_1e21_V_per_m2": 2.8, "asymmetry": 0.21}, "C6": {"Vzz_1e21_V_per_m2": 2.64, "asymmetry": 0.88}, "C7": {"Vzz_1e21_V_per_m2": 3.39, "asymmetry": 0.2}, "C8": {"Vzz_1e21_V_per_m2": 3.09, "asymmetry": 0.19}, "C9": {"Vzz_1e21_V_per_m2": 2.84, "asymmetry": 0.2}, "H1": {"Vzz_1e21_V_per_m2": 2.89, "asymmetry": 0.06, "isotope": "2H", "quadrupole_coupling_size_MHz": 0.199, "highest_NQR_line_MHz": 0.153}, "H2": {"Vzz_1e21_V_per_m2": 2.82, "asymmetry": 0.1, "isotope": "2H", "quadrupole_coupling_size_MHz": 0.195, "highest_NQR_line_MHz": 0.151}, "H3": {"Vzz_1e21_V_per_m2": 2.68, "asymmetry": 0.21, "isotope": "2H", "quadrupole_coupling_size_MHz": 0.185, "highest_NQR_line_MHz": 0.148}, "H4": {"Vzz_1e21_V_per_m2": 2.67, "asymmetry": 0.08, "isotope": "2H", "quadrupole_coupling_size_MHz": 0.185, "highest_NQR_line_MHz": 0.142}, "H5": {"Vzz_1e21_V_per_m2": 2.89, "asymmetry": 0.06, "isotope": "2H", "quadrupole_coupling_size_MHz": 0.2, "highest_NQR_line_MHz": 0.153}, "H6": {"Vzz_1e21_V_per_m2": 2.92, "asymmetry": 0.07, "isotope": "2H", "quadrupole_coupling_size_MHz": 0.202, "highest_NQR_line_MHz": 0.155}, "O": {"Vzz_1e21_V_per_m2": -13.5, "asymmetry": 0.48, "isotope": "17O", "quadrupole_coupling_size_MHz": 8.36, "highest_NQR_line_MHz": 2.41}, "N": {"Vzz_1e21_V_per_m2": -5.78, "asymmetry": 0.51, "Vzz_axis": "at 88° to the line to its nearest atom, an H", "isotope": "14N", "quadrupole_coupling_size_MHz": 2.86, "highest_NQR_line_MHz": 2.51}}}, "ground_state": {"method": "r²SCAN+rVV10", "program": "dft", "energy_above_hull_meV_per_atom": 193, "magnetic_order": "none"}, "notes_on_the_results": {"notes": ["By Löwdin's projections, N's p orbital along the axis of Vzz holds 1.55 electrons, and the two across it 1.24 each on average. These counts move charge from anions to cations, so they compare only between sites with like neighbours, and to about 0.03 electron. In our tests such counts followed large changes of a gradient, but not always those of about 10%.", "Where the asymmetry is near 1, Vzz's sign and axis say little.", "The remaining notes are on the crystal's structure and ground state.", "Its volume ends 6% smaller than in the measured structure from which it began. The calculation leaves out thermal and zero-point expansion.", "In our tests on crystals of molecules, so narrow a gap in r²SCAN+rVV10 was typically 25 to 40% narrower than HSE06's, which may itself be too narrow."]}, "run_times": {"this_property": ["r²SCAN+rVV10 single point with electric field gradients (34 atoms, 120 k-points): 16 s on 16 vCPUs (Intel Xeon).", "r²SCAN+rVV10 single point (34 atoms, 120 k-points): 23 s on 16 vCPUs (Intel Xeon).", "Together these used 10 vCPU-minutes."]}}